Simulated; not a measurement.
{"material": "amorphous Y₀.₆Nb₀.₄O₁.₁₆N₀.₅ on GaN", "family": "amorphous insulators on GaN and silicon carbide", "design": {"channel": "GaN", "host": "Y", "guest": "Nb", "share": 0.4, "nitrogen": 0.3}, "what": "one periodic stack of amorphous Y₀.₆Nb₀.₄O₁.₁₆N₀.₅ and GaN(0001), with two interfaces", "formula": "Ga120Nb16Y24H18N142O52", "method": "Quenched from the melt with the learned potential PET-MAD, and partly relaxed in r²SCAN with the channel's inner planes held. The barriers use this stack's line-up, HSE06 edges for the channel, and dielectric-dependent PBE0 edges for the vibrating glass. The channel is two mirrored halves, whose backs are capped with hydrogen and face each other across a gap.", "check_against_measurements": {"summary": "Barriers for holes were compared with 18 photoemission values from three groups, mostly of simple oxides on GaN. A change of insulator within one group's values was 0.63 eV off, against 1.03 eV for predicting no change, but among the metal oxides alone it was hardly better than predicting no change. Barriers for electrons failed the same check (1.6 eV off, no better than no change), and oxynitrides, the interface's own dipole and the other properties are unchecked.", "properties": {"barrier for holes": {"bar": "missed, with an error in a change of 0.63 eV, where 0.5 was allowed and predicting no change gives 1.03", "least_change_taken_as_resolved": "0.65 eV"}}, "failed": {"barrier for electrons": "an error in a change of 1.63 eV, against a bar of 0.50 and 1.60 for predicting no change"}}, "known_limit": "Against 12 measured cases on GaN and SiC, ten of this method's conduction edges were within about 0.8 eV, as often high as low. MgO's was about 3 eV too low, and that of an oxide of Al and Ti 1.5 eV too high. So a change in the barrier for electrons between insulators was no better than predicting none.", "caveats": ["By our own rule, a cell is partly crystallised if its cations' strongest Bragg peak is over half a perfect crystal's. Glassy ones have 0.15 to 0.4 of it, and some lie between.", "The hybrid's gaps of these glasses can miss those of real films by about 2 eV either way. Silica's is 9.9 eV against a measured 8.9 (Afanas'ev and Stesmans, 2000), and MgO's barriers on GaN are 2.3 eV for holes and 0.1 for electrons, against a measured 1.2 and 2.8 (Supardan and colleagues, 2019)."], "quench_ps": 13.8, "partly_crystallised": false, "strongest_bragg_peak_of_the_cations": 0.326, "barriers_ev": {"electrons": 0.855, "holes": 0.046}, "r2scan_gap_at_one_k_point_ev": 0.987, "largest_force_left_ev_angstrom": 0.33, "structure_from_learned_potential": {"lattice_angstrom": [[9.567, 5.524, 0.0], [-9.567, 5.524, 0.0], [0.0, 0.0, 46.4]], "sites_fractional": [["Ga", 0.0041, 0.5001, 0.6067], ["Ga", 0.1675, 0.8365, 0.6061], ["Ga", 0.0032, 0.0047, 0.6012], ["Ga", 0.1675, 0.3334, 0.6032], ["Ga", 0.3319, 0.6699, 0.6066], ["Ga", 0.3332, 0.1651, 0.6013], ["Ga", 0.4951, 0.4996, 0.607], ["Ga", 0.6668, 0.842, 0.6068], ["Ga", 0.5034, 0.0036, 0.6047], ["Ga", 0.6667, 0.3352, 0.6064], ["Ga", 0.8328, 0.6679, 0.5976], ["Ga", 0.8369, 0.1681, 0.6024], ["N", 0.1653, 0.6689, 0.592], ["N", 0.3346, 0.9977, 0.5904], ["N", 0.1707, 0.1706, 0.5885], ["N", 0.3341, 0.5042, 0.5915], ["N", 0.4995, 0.8349, 0.5912], ["N", 0.5026, 0.3378, 0.5912], ["N", 0.6642, 0.6695, 0.5931], ["N", 0.833, 0.9986, 0.59], ["N", 0.6697, 0.1726, 0.5909], ["N", 0.8352, 0.5005, 0.5923], ["N", 0.0007, 0.8331, 0.59], ["N", 0.0012, 0.336, 0.5898], ["Ga", 0.1668, 0.6669, 0.5496], ["Ga", 0.3337, 0.9989, 0.5485], ["Ga", 0.1677, 0.1681, 0.5473], ["Ga", 0.3335, 0.501, 0.5492], ["Ga", 0.4994, 0.8332, 0.5492], ["Ga", 0.501, 0.3347, 0.5489], ["Ga", 0.664, 0.6671, 0.5488], ["Ga", 0.8325, 0.9993, 0.5482], ["Ga", 0.6666, 0.1674, 0.5487], ["Ga", 0.8339, 0.4977, 0.5486], ["Ga", 0.0022, 0.8344, 0.5476], ["Ga", 0.0005, 0.3341, 0.5483], ["N", 0.0, 0.5, 0.5349], ["N", 0.1667, 0.8333, 0.5349], ["N", 0.0, 0.0, 0.5349], ["N", 0.1667, 0.3333, 0.5349], ["N", 0.3333, 0.6667, 0.5349], ["N", 0.3333, 0.1667, 0.5349], ["N", 0.5, 0.5, 0.5349], ["N", 0.6667, 0.8333, 0.5349], ["N", 0.5, 0.0, 0.5349], ["N", 0.6667, 0.3333, 0.5349], ["N", 0.8333, 0.6667, 0.5349], ["N", 0.8333, 0.1667, 0.5349], ["Ga", 0.0, 0.5, 0.4927], ["Ga", 0.1667, 0.8333, 0.4927], ["Ga", 0.0, 0.0, 0.4927], ["Ga", 0.1667, 0.3333, 0.4927], ["Ga", 0.3333, 0.6667, 0.4927], ["Ga", 0.3333, 0.1667, 0.4927], ["Ga", 0.5, 0.5, 0.4927], ["Ga", 0.6667, 0.8333, 0.4927], ["Ga", 0.5, 0.0, 0.4927], ["Ga", 0.6667, 0.3333, 0.4927], ["Ga", 0.8333, 0.6667, 0.4927], ["Ga", 0.8333, 0.1667, 0.4927], ["N", 0.1667, 0.6667, 0.479], ["N", 0.3333, 1.0, 0.479], ["N", 0.1667, 0.1667, 0.479], ["N", 0.3333, 0.5, 0.479], ["N", 0.5, 0.8333, 0.479], ["N", 0.5, 0.3333, 0.479], ["N", 0.6667, 0.6667, 0.479], ["N", 0.8333, 1.0, 0.479], ["N", 0.6667, 0.1667, 0.479], ["N", 0.8333, 0.5, 0.479], ["N", 0.0, 0.8333, 0.479], ["N", 1.0, 0.3333, 0.479], ["Ga", 0.1667, 0.6667, 0.4368], ["Ga", 0.3333, 1.0, 0.4368], ["Ga", 0.1667, 0.1667, 0.4368], ["Ga", 0.3333, 0.5, 0.4368], ["Ga", 0.5, 0.8333, 0.4368], ["Ga", 0.5, 0.3333, 0.4368], ["Ga", 0.6667, 0.6667, 0.4368], ["Ga", 0.8333, 1.0, 0.4368], ["Ga", 0.6667, 0.1667, 0.4368], ["Ga", 0.8333, 0.5, 0.4368], ["Ga", 0.0, 0.8333, 0.4368], ["Ga", 1.0, 0.3333, 0.4368], ["N", 0.0, 0.5, 0.423], ["N", 0.1667, 0.8333, 0.423], ["N", 0.0, 0.0, 0.423], ["N", 0.1667, 0.3333, 0.423], ["N", 0.3333, 0.6667, 0.423], ["N", 0.3333, 0.1667, 0.423], ["N", 0.5, 0.5, 0.423], ["N", 0.6667, 0.8333, 0.423], ["N", 0.5, 0.0, 0.423], ["N", 0.6667, 0.3333, 0.423], ["N", 0.8333, 0.6667, 0.423], ["N", 0.8333, 0.1667, 0.423], ["Ga", 0.0, 0.5, 0.3808], ["Ga", 0.1667, 0.8333, 0.3808], ["Ga", 0.0, 0.0, 0.3808], ["Ga", 0.1667, 0.3333, 0.3808], ["Ga", 0.3333, 0.6667, 0.3808], ["Ga", 0.3333, 0.1667, 0.3808], ["Ga", 0.5, 0.5, 0.3808], ["Ga", 0.6667, 0.8333, 0.3808], ["Ga", 0.5, 0.0, 0.3808], ["Ga", 0.6667, 0.3333, 0.3808], ["Ga", 0.8333, 0.6667, 0.3808], ["Ga", 0.8333, 0.1667, 0.3808], ["N", 0.1667, 0.6667, 0.367], ["N", 0.3333, 1.0, 0.367], ["N", 0.1667, 0.1667, 0.367], ["N", 0.3333, 0.5, 0.367], ["N", 0.5, 0.8333, 0.367], ["N", 0.5, 0.3333, 0.367], ["N", 0.6667, 0.6667, 0.367], ["N", 0.8333, 1.0, 0.367], ["N", 0.6667, 0.1667, 0.367], ["N", 0.8333, 0.5, 0.367], ["N", 0.0, 0.8333, 0.367], ["N", 1.0, 0.3333, 0.367], ["H", 0.3333, 1.0, 0.345], ["H", 0.1667, 0.1667, 0.345], ["H", 0.3333, 0.5, 0.345], ["H", 0.5, 0.8333, 0.345], ["H", 0.6667, 0.6667, 0.345], ["H", 0.6667, 0.1667, 0.345], ["H", 0.8333, 0.5, 0.345], ["H", 0.0, 0.8333, 0.345], ["H", 1.0, 0.3333, 0.345], ["Ga", 0.997, 0.4988, 0.0013], ["Ga", 0.1706, 0.8418, 0.9963], ["Ga", 0.9939, 0.998, 0.9997], ["Ga", 0.1573, 0.3241, 0.0005], ["Ga", 0.3282, 0.6637, 0.9962], ["Ga", 0.3308, 0.1684, 0.0014], ["Ga", 0.4997, 0.504, 0.0078], ["Ga", 0.6617, 0.8415, 0.9946], ["Ga", 0.5036, 0.0041, 0.9952], ["Ga", 0.663, 0.3383, 0.9988], ["Ga", 0.8356, 0.6705, 0.9999], ["Ga", 0.835, 0.1706, 0.0076], ["N", 0.1659, 0.6707, 0.0115], ["N", 0.3381, 0.0039, 0.0125], ["N", 0.1616, 0.1619, 0.0148], ["N", 0.327, 0.4966, 0.013], ["N", 0.4936, 0.833, 0.0115], ["N", 0.4981, 0.3353, 0.015], ["N", 0.6672, 0.6741, 0.0126], ["N", 0.8283, 0.9993, 0.014], ["N", 0.666, 0.1715, 0.0125], ["N", 0.83, 0.5013, 0.014], ["N", 0.0032, 0.8357, 0.0132], ["N", 0.0005, 0.3361, 0.0165], ["Ga", 0.1677, 0.6687, 0.0547], ["Ga", 0.3339, 0.9993, 0.0549], ["Ga", 0.1658, 0.1656, 0.0563], ["Ga", 0.3306, 0.5002, 0.0563], ["Ga", 0.4992, 0.8335, 0.0541], ["Ga", 0.4998, 0.332, 0.0572], ["Ga", 0.6693, 0.6703, 0.056], ["Ga", 0.8327, 0.9978, 0.0564], ["Ga", 0.664, 0.1665, 0.056], ["Ga", 0.8328, 0.5002, 0.0559], ["Ga", 0.002, 0.834, 0.0554], ["Ga", 0.0012, 0.3349, 0.0578], ["N", 0.0, 0.5, 0.0698], ["N", 0.1667, 0.8333, 0.0698], ["N", 0.0, 0.0, 0.0698], ["N", 0.1667, 0.3333, 0.0698], ["N", 0.3333, 0.6667, 0.0698], ["N", 0.3333, 0.1667, 0.0698], ["N", 0.5, 0.5, 0.0698], ["N", 0.6667, 0.8333, 0.0698], ["N", 0.5, 0.0, 0.0698], ["N", 0.6667, 0.3333, 0.0698], ["N", 0.8333, 0.6667, 0.0698], ["N", 0.8333, 0.1667, 0.0698], ["Ga", 0.0, 0.5, 0.1119], ["Ga", 0.1667, 0.8333, 0.1119], ["Ga", 0.0, 0.0, 0.1119], ["Ga", 0.1667, 0.3333, 0.1119], ["Ga", 0.3333, 0.6667, 0.1119], ["Ga", 0.3333, 0.1667, 0.1119], ["Ga", 0.5, 0.5, 0.1119], ["Ga", 0.6667, 0.8333, 0.1119], ["Ga", 0.5, 0.0, 0.1119], ["Ga", 0.6667, 0.3333, 0.1119], ["Ga", 0.8333, 0.6667, 0.1119], ["Ga", 0.8333, 0.1667, 0.1119], ["N", 0.1667, 0.6667, 0.1257], ["N", 0.3333, 1.0, 0.1257], ["N", 0.1667, 0.1667, 0.1257], ["N", 0.3333, 0.5, 0.1257], ["N", 0.5, 0.8333, 0.1257], ["N", 0.5, 0.3333, 0.1257], ["N", 0.6667, 0.6667, 0.1257], ["N", 0.8333, 1.0, 0.1257], ["N", 0.6667, 0.1667, 0.1257], ["N", 0.8333, 0.5, 0.1257], ["N", 0.0, 0.8333, 0.1257], ["N", 1.0, 0.3333, 0.1257], ["Ga", 0.1667, 0.6667, 0.1679], ["Ga", 0.3333, 1.0, 0.1679], ["Ga", 0.1667, 0.1667, 0.1679], ["Ga", 0.3333, 0.5, 0.1679], ["Ga", 0.5, 0.8333, 0.1679], ["Ga", 0.5, 0.3333, 0.1679], ["Ga", 0.6667, 0.6667, 0.1679], ["Ga", 0.8333, 1.0, 0.1679], ["Ga", 0.6667, 0.1667, 0.1679], ["Ga", 0.8333, 0.5, 0.1679], ["Ga", 0.0, 0.8333, 0.1679], ["Ga", 1.0, 0.3333, 0.1679], ["N", 0.0, 0.5, 0.1817], ["N", 0.1667, 0.8333, 0.1817], ["N", 0.0, 0.0, 0.1817], ["N", 0.1667, 0.3333, 0.1817], ["N", 0.3333, 0.6667, 0.1817], ["N", 0.3333, 0.1667, 0.1817], ["N", 0.5, 0.5, 0.1817], ["N", 0.6667, 0.8333, 0.1817], ["N", 0.5, 0.0, 0.1817], ["N", 0.6667, 0.3333, 0.1817], ["N", 0.8333, 0.6667, 0.1817], ["N", 0.8333, 0.1667, 0.1817], ["Ga", 0.0, 0.5, 0.2239], ["Ga", 0.1667, 0.8333, 0.2239], ["Ga", 0.0, 0.0, 0.2239], ["Ga", 0.1667, 0.3333, 0.2239], ["Ga", 0.3333, 0.6667, 0.2239], ["Ga", 0.3333, 0.1667, 0.2239], ["Ga", 0.5, 0.5, 0.2239], ["Ga", 0.6667, 0.8333, 0.2239], ["Ga", 0.5, 0.0, 0.2239], ["Ga", 0.6667, 0.3333, 0.2239], ["Ga", 0.8333, 0.6667, 0.2239], ["Ga", 0.8333, 0.1667, 0.2239], ["N", 0.1667, 0.6667, 0.2377], ["N", 0.3333, 1.0, 0.2377], ["N", 0.1667, 0.1667, 0.2377], ["N", 0.3333, 0.5, 0.2377], ["N", 0.5, 0.8333, 0.2377], ["N", 0.5, 0.3333, 0.2377], ["N", 0.6667, 0.6667, 0.2377], ["N", 0.8333, 1.0, 0.2377], ["N", 0.6667, 0.1667, 0.2377], ["N", 0.8333, 0.5, 0.2377], ["N", 0.0, 0.8333, 0.2377], ["N", 1.0, 0.3333, 0.2377], ["H", 0.3333, 1.0, 0.2597], ["H", 0.1667, 0.1667, 0.2597], ["H", 0.3333, 0.5, 0.2597], ["H", 0.5, 0.8333, 0.2597], ["H", 0.6667, 0.6667, 0.2597], ["H", 0.6667, 0.1667, 0.2597], ["H", 0.8333, 0.5, 0.2597], ["H", 0.0, 0.8333, 0.2597], ["H", 1.0, 0.3333, 0.2597], ["Y", 0.146, 0.1382, 0.9369], ["Y", 1.0, 0.9769, 0.7782], ["O", 0.279, 0.2109, 0.6855], ["O", 0.8515, 0.1535, 0.642], ["Y", 0.8147, 0.8175, 0.933], ["O", 0.332, 0.6811, 0.6461], ["O", 0.3296, 0.1865, 0.7465], ["O", 0.7745, 0.3755, 0.7309], ["Y", 0.246, 0.3187, 0.8683], ["Y", 0.1792, 0.7015, 0.6783], ["Y", 0.7328, 0.0887, 0.9205], ["O", 0.7605, 0.6858, 0.8558], ["Y", 0.4017, 0.3132, 0.7881], ["Nb", 0.714, 0.9682, 0.7956], ["Nb", 0.6134, 0.6549, 0.7528], ["N", 0.133, 0.3693, 0.7632], ["N", 0.8991, 0.0874, 0.8039], ["O", 0.6413, 0.3632, 0.9602], ["Y", 0.9021, 0.2628, 0.7381], ["O", 0.1165, 0.3937, 0.7018], ["O", 0.2376, 0.9061, 0.8468], ["O", 0.9243, 0.2822, 0.9057], ["N", 0.6871, 0.0847, 0.7559], ["O", 0.6996, 0.5749, 0.7742], ["Nb", 0.0188, 0.3327, 0.6652], ["O", 0.2057, 0.8847, 0.9562], ["N", 0.7252, 0.3678, 0.8333], ["N", 0.7671, 0.8694, 0.7612], ["O", 0.056, 0.0141, 0.6382], ["N", 0.5293, 0.0324, 0.954], ["O", 0.4074, 0.6799, 0.858], ["O", 0.0214, 0.5667, 0.9062], ["Y", 0.4969, 0.6881, 0.673], ["O", 0.6582, 0.8622, 0.6463], ["O", 0.9823, 0.8638, 0.8975], ["N", 0.8302, 0.2468, 0.6882], ["N", 0.481, 0.485, 0.6488], ["N", 0.7177, 0.9171, 0.8923], ["N", 0.6605, 0.8602, 0.9549], ["Nb", 0.5677, 0.937, 0.7326], ["O", 0.562, 0.0578, 0.7001], ["Y", 0.8917, 0.412, 0.873], ["Nb", 0.2061, 0.8927, 0.7383], ["Nb", 0.6393, 0.5498, 0.8826], ["N", 0.9202, 0.5768, 0.6916], ["N", 0.1626, 0.41, 0.8319], ["O", 0.3661, 0.7159, 0.7042], ["Y", 0.2833, 0.6043, 0.7477], ["N", 0.7202, 0.6887, 0.7191], ["O", 0.3896, 0.1498, 0.9078], ["Y", 0.1156, 0.7702, 0.8865], ["Y", 0.8171, 0.6008, 0.8183], ["N", 0.2221, 0.923, 0.6995], ["O", 0.5744, 0.3535, 0.698], ["Nb", 0.1625, 0.0152, 0.6686], ["O", 0.1684, 0.8531, 0.646], ["O", 0.1686, 0.1797, 0.7986], ["O", 0.8947, 0.319, 0.7885], ["Nb", 0.8457, 0.9004, 0.7193], ["Y", 0.5584, 0.9143, 0.8614], ["Nb", 0.1962, 0.0309, 0.8284], ["Y", 0.2148, 0.2759, 0.726], ["O", 0.9859, 0.8769, 0.8214], ["N", 0.7073, 0.4285, 0.8951], ["O", 0.9933, 0.9591, 0.6901], ["N", 0.251, 0.3423, 0.9131], ["O", 0.9844, 0.1021, 0.7356], ["N", 0.0131, 0.4807, 0.6476], ["O", 0.5745, 0.2737, 0.7785], ["Y", 0.8405, 0.5033, 0.9386], ["O", 0.0049, 0.6248, 0.8475], ["O", 0.9714, 0.9817, 0.9605], ["N", 0.6973, 0.9248, 0.7012], ["N", 0.2939, 0.6726, 0.7958], ["O", 0.1446, 0.3074, 0.6421], ["O", 0.6549, 0.3498, 0.6469], ["Y", 0.531, 0.1979, 0.7343], ["O", 0.5056, 0.7662, 0.756], ["O", 0.1979, 0.9499, 0.7884], ["O", 0.4562, 0.5222, 0.8036], ["O", 0.9628, 0.6293, 0.7849], ["Nb", 0.3704, 0.9862, 0.932], ["N", 0.5946, 0.6021, 0.9175], ["Y", 0.472, 0.3537, 0.9322], ["O", 0.6358, 0.1241, 0.8826], ["Nb", 0.3461, 0.5847, 0.8229], ["O", 0.849, 0.6751, 0.9604], ["O", 0.3287, 0.1983, 0.9625], ["O", 0.3519, 0.1527, 0.6409], ["Nb", 0.6887, 0.0511, 0.6692], ["O", 0.3797, 0.1892, 0.8288], ["Nb", 0.4665, 0.3221, 0.6635], ["Y", 0.1462, 0.738, 0.81], ["O", 0.0963, 0.2744, 0.9636], ["O", 0.3108, 0.6206, 0.9571], ["Nb", 0.7814, 0.401, 0.6866], ["O", 0.0072, 0.855, 0.7411], ["N", 0.3619, 0.8577, 0.9037], ["O", 0.6668, 0.8463, 0.8267], ["O", 0.4226, 0.4988, 0.7409], ["Nb", 0.0606, 0.2914, 0.7994], ["Y", 0.8826, 0.6107, 0.7414], ["Y", 0.4828, 0.7387, 0.9269], ["O", 0.5532, 0.0343, 0.6434], ["Nb", 0.7028, 0.2483, 0.8022], ["O", 0.117, 0.0946, 0.8574], ["Y", 0.1185, 0.4351, 0.9331], ["Y", 0.534, 0.2294, 0.8669], ["N", 0.6216, 0.0657, 0.8171], ["Y", 0.8778, 0.9164, 0.8608], ["O", 0.4716, 0.4031, 0.8668], ["O", 0.9706, 0.4527, 0.9633], ["O", 0.1403, 0.6988, 0.7365], ["O", 0.4033, 0.9575, 0.7457]]}, "structure_after_r2scan": {"lattice_angstrom": [[9.567, 5.524, 0.0], [-9.567, 5.524, 0.0], [0.0, 0.0, 46.4]], "sites_fractional": [["Ga", 0.0056, 0.4987, 0.6074], ["Ga", 0.169, 0.8357, 0.6062], ["Ga", 0.0025, 0.0008, 0.604], ["Ga", 0.1668, 0.3303, 0.6043], ["Ga", 0.3331, 0.6695, 0.6064], ["Ga", 0.3331, 0.1625, 0.6019], ["Ga", 0.495, 0.4982, 0.6076], ["Ga", 0.6666, 0.8404, 0.6074], ["Ga", 0.5038, 0.0016, 0.6052], ["Ga", 0.6672, 0.3336, 0.6067], ["Ga", 0.8338, 0.6674, 0.5984], ["Ga", 0.8366, 0.166, 0.6031], ["N", 0.1655, 0.6674, 0.5919], ["N", 0.3361, 0.9969, 0.5904], ["N", 0.1685, 0.1658, 0.5896], ["N", 0.3331, 0.5011, 0.5918], ["N", 0.5006, 0.8343, 0.591], ["N", 0.5023, 0.3357, 0.5915], ["N", 0.6645, 0.6679, 0.5931], ["N", 0.8346, 0.9975, 0.5907], ["N", 0.6702, 0.171, 0.5911], ["N", 0.8359, 0.4993, 0.5925], ["N", 0.0018, 0.8324, 0.5903], ["N", 0.0016, 0.334, 0.5902], ["Ga", 0.1666, 0.6666, 0.5497], ["Ga", 0.334, 0.9987, 0.5487], ["Ga", 0.167, 0.1674, 0.5482], ["Ga", 0.3332, 0.5005, 0.5496], ["Ga", 0.4996, 0.8334, 0.5493], ["Ga", 0.5009, 0.3345, 0.5492], ["Ga", 0.6641, 0.6671, 0.5492], ["Ga", 0.8331, 0.9991, 0.5488], ["Ga", 0.6667, 0.1671, 0.549], ["Ga", 0.8341, 0.4978, 0.549], ["Ga", 0.0022, 0.8348, 0.5481], ["Ga", 0.0005, 0.3338, 0.5487], ["N", 0.0, 0.5, 0.5349], ["N", 0.1667, 0.8333, 0.5349], ["N", 0.0, 0.0, 0.5349], ["N", 0.1667, 0.3333, 0.5349], ["N", 0.3333, 0.6667, 0.5349], ["N", 0.3333, 0.1667, 0.5349], ["N", 0.5, 0.5, 0.5349], ["N", 0.6667, 0.8333, 0.5349], ["N", 0.5, 0.0, 0.5349], ["N", 0.6667, 0.3333, 0.5349], ["N", 0.8333, 0.6667, 0.5349], ["N", 0.8333, 0.1667, 0.5349], ["Ga", 0.0, 0.5, 0.4927], ["Ga", 0.1667, 0.8333, 0.4927], ["Ga", 0.0, 0.0, 0.4927], ["Ga", 0.1667, 0.3333, 0.4927], ["Ga", 0.3333, 0.6667, 0.4927], ["Ga", 0.3333, 0.1667, 0.4927], ["Ga", 0.5, 0.5, 0.4927], ["Ga", 0.6667, 0.8333, 0.4927], ["Ga", 0.5, 0.0, 0.4927], ["Ga", 0.6667, 0.3333, 0.4927], ["Ga", 0.8333, 0.6667, 0.4927], ["Ga", 0.8333, 0.1667, 0.4927], ["N", 0.1667, 0.6667, 0.479], ["N", 0.3333, 1.0, 0.479], ["N", 0.1667, 0.1667, 0.479], ["N", 0.3333, 0.5, 0.479], ["N", 0.5, 0.8333, 0.479], ["N", 0.5, 0.3333, 0.479], ["N", 0.6667, 0.6667, 0.479], ["N", 0.8333, 1.0, 0.479], ["N", 0.6667, 0.1667, 0.479], ["N", 0.8333, 0.5, 0.479], ["N", 0.0, 0.8333, 0.479], ["N", 1.0, 0.3333, 0.479], ["Ga", 0.1667, 0.6667, 0.4368], ["Ga", 0.3333, 1.0, 0.4368], ["Ga", 0.1667, 0.1667, 0.4368], ["Ga", 0.3333, 0.5, 0.4368], ["Ga", 0.5, 0.8333, 0.4368], ["Ga", 0.5, 0.3333, 0.4368], ["Ga", 0.6667, 0.6667, 0.4368], ["Ga", 0.8333, 1.0, 0.4368], ["Ga", 0.6667, 0.1667, 0.4368], ["Ga", 0.8333, 0.5, 0.4368], ["Ga", 0.0, 0.8333, 0.4368], ["Ga", 1.0, 0.3333, 0.4368], ["N", 0.0, 0.5, 0.423], ["N", 0.1667, 0.8333, 0.423], ["N", 0.0, 0.0, 0.423], ["N", 0.1667, 0.3333, 0.423], ["N", 0.3333, 0.6667, 0.423], ["N", 0.3333, 0.1667, 0.423], ["N", 0.5, 0.5, 0.423], ["N", 0.6667, 0.8333, 0.423], ["N", 0.5, 0.0, 0.423], ["N", 0.6667, 0.3333, 0.423], ["N", 0.8333, 0.6667, 0.423], ["N", 0.8333, 0.1667, 0.423], ["Ga", 0.0, 0.5, 0.3808], ["Ga", 0.1667, 0.8333, 0.3808], ["Ga", 0.0, 0.0, 0.3808], ["Ga", 0.1667, 0.3333, 0.3808], ["Ga", 0.3333, 0.6667, 0.3808], ["Ga", 0.3333, 0.1667, 0.3808], ["Ga", 0.5, 0.5, 0.3808], ["Ga", 0.6667, 0.8333, 0.3808], ["Ga", 0.5, 0.0, 0.3808], ["Ga", 0.6667, 0.3333, 0.3808], ["Ga", 0.8333, 0.6667, 0.3808], ["Ga", 0.8333, 0.1667, 0.3808], ["N", 0.1667, 0.6667, 0.367], ["N", 0.3333, 1.0, 0.367], ["N", 0.1667, 0.1667, 0.367], ["N", 0.3333, 0.5, 0.367], ["N", 0.5, 0.8333, 0.367], ["N", 0.5, 0.3333, 0.367], ["N", 0.6667, 0.6667, 0.367], ["N", 0.8333, 1.0, 0.367], ["N", 0.6667, 0.1667, 0.367], ["N", 0.8333, 0.5, 0.367], ["N", 0.0, 0.8333, 0.367], ["N", 1.0, 0.3333, 0.367], ["H", 0.3333, 1.0, 0.345], ["H", 0.1667, 0.1667, 0.345], ["H", 0.3333, 0.5, 0.345], ["H", 0.5, 0.8333, 0.345], ["H", 0.6667, 0.6667, 0.345], ["H", 0.6667, 0.1667, 0.345], ["H", 0.8333, 0.5, 0.345], ["H", 0.0, 0.8333, 0.345], ["H", 1.0, 0.3333, 0.345], ["Ga", 0.9976, 0.4977, 0.0008], ["Ga", 0.1708, 0.8399, 0.9968], ["Ga", 0.9939, 0.9958, 0.9992], ["Ga", 0.1586, 0.3233, 0.0004], ["Ga", 0.3287, 0.6608, 0.9961], ["Ga", 0.3315, 0.1681, 0.0013], ["Ga", 0.5005, 0.502, 0.0072], ["Ga", 0.6606, 0.8386, 0.9942], ["Ga", 0.5031, 0.003, 0.9952], ["Ga", 0.6643, 0.3371, 0.9982], ["Ga", 0.8372, 0.6677, 0.9998], ["Ga", 0.8367, 0.1706, 0.0064], ["N", 0.1667, 0.6691, 0.0116], ["N", 0.3382, 0.0034, 0.0127], ["N", 0.1614, 0.16, 0.0148], ["N", 0.3283, 0.4949, 0.0133], ["N", 0.4936, 0.8314, 0.0115], ["N", 0.4998, 0.3342, 0.015], ["N", 0.6684, 0.6721, 0.0125], ["N", 0.8286, 0.9986, 0.0135], ["N", 0.6671, 0.1703, 0.0125], ["N", 0.8309, 0.4991, 0.0142], ["N", 0.0035, 0.8345, 0.0134], ["N", 0.0017, 0.3356, 0.0163], ["Ga", 0.1676, 0.6683, 0.0544], ["Ga", 0.334, 0.9994, 0.0548], ["Ga", 0.1656, 0.1653, 0.056], ["Ga", 0.3308, 0.4999, 0.0561], ["Ga", 0.499, 0.8333, 0.0538], ["Ga", 0.5001, 0.332, 0.0568], ["Ga", 0.6694, 0.6701, 0.0556], ["Ga", 0.8326, 0.9979, 0.0558], ["Ga", 0.6644, 0.1665, 0.0555], ["Ga", 0.8329, 0.4998, 0.0556], ["Ga", 0.0019, 0.8339, 0.0552], ["Ga", 0.0011, 0.3347, 0.0574], ["N", 0.0, 0.5, 0.0698], ["N", 0.1667, 0.8333, 0.0698], ["N", 0.0, 0.0, 0.0698], ["N", 0.1667, 0.3333, 0.0698], ["N", 0.3333, 0.6667, 0.0698], ["N", 0.3333, 0.1667, 0.0698], ["N", 0.5, 0.5, 0.0698], ["N", 0.6667, 0.8333, 0.0698], ["N", 0.5, 0.0, 0.0698], ["N", 0.6667, 0.3333, 0.0698], ["N", 0.8333, 0.6667, 0.0698], ["N", 0.8333, 0.1667, 0.0698], ["Ga", 0.0, 0.5, 0.1119], ["Ga", 0.1667, 0.8333, 0.1119], ["Ga", 0.0, 0.0, 0.1119], ["Ga", 0.1667, 0.3333, 0.1119], ["Ga", 0.3333, 0.6667, 0.1119], ["Ga", 0.3333, 0.1667, 0.1119], ["Ga", 0.5, 0.5, 0.1119], ["Ga", 0.6667, 0.8333, 0.1119], ["Ga", 0.5, 0.0, 0.1119], ["Ga", 0.6667, 0.3333, 0.1119], ["Ga", 0.8333, 0.6667, 0.1119], ["Ga", 0.8333, 0.1667, 0.1119], ["N", 0.1667, 0.6667, 0.1257], ["N", 0.3333, 1.0, 0.1257], ["N", 0.1667, 0.1667, 0.1257], ["N", 0.3333, 0.5, 0.1257], ["N", 0.5, 0.8333, 0.1257], ["N", 0.5, 0.3333, 0.1257], ["N", 0.6667, 0.6667, 0.1257], ["N", 0.8333, 1.0, 0.1257], ["N", 0.6667, 0.1667, 0.1257], ["N", 0.8333, 0.5, 0.1257], ["N", 0.0, 0.8333, 0.1257], ["N", 1.0, 0.3333, 0.1257], ["Ga", 0.1667, 0.6667, 0.1679], ["Ga", 0.3333, 1.0, 0.1679], ["Ga", 0.1667, 0.1667, 0.1679], ["Ga", 0.3333, 0.5, 0.1679], ["Ga", 0.5, 0.8333, 0.1679], ["Ga", 0.5, 0.3333, 0.1679], ["Ga", 0.6667, 0.6667, 0.1679], ["Ga", 0.8333, 1.0, 0.1679], ["Ga", 0.6667, 0.1667, 0.1679], ["Ga", 0.8333, 0.5, 0.1679], ["Ga", 0.0, 0.8333, 0.1679], ["Ga", 1.0, 0.3333, 0.1679], ["N", 0.0, 0.5, 0.1817], ["N", 0.1667, 0.8333, 0.1817], ["N", 0.0, 0.0, 0.1817], ["N", 0.1667, 0.3333, 0.1817], ["N", 0.3333, 0.6667, 0.1817], ["N", 0.3333, 0.1667, 0.1817], ["N", 0.5, 0.5, 0.1817], ["N", 0.6667, 0.8333, 0.1817], ["N", 0.5, 0.0, 0.1817], ["N", 0.6667, 0.3333, 0.1817], ["N", 0.8333, 0.6667, 0.1817], ["N", 0.8333, 0.1667, 0.1817], ["Ga", 0.0, 0.5, 0.2239], ["Ga", 0.1667, 0.8333, 0.2239], ["Ga", 0.0, 0.0, 0.2239], ["Ga", 0.1667, 0.3333, 0.2239], ["Ga", 0.3333, 0.6667, 0.2239], ["Ga", 0.3333, 0.1667, 0.2239], ["Ga", 0.5, 0.5, 0.2239], ["Ga", 0.6667, 0.8333, 0.2239], ["Ga", 0.5, 0.0, 0.2239], ["Ga", 0.6667, 0.3333, 0.2239], ["Ga", 0.8333, 0.6667, 0.2239], ["Ga", 0.8333, 0.1667, 0.2239], ["N", 0.1667, 0.6667, 0.2377], ["N", 0.3333, 1.0, 0.2377], ["N", 0.1667, 0.1667, 0.2377], ["N", 0.3333, 0.5, 0.2377], ["N", 0.5, 0.8333, 0.2377], ["N", 0.5, 0.3333, 0.2377], ["N", 0.6667, 0.6667, 0.2377], ["N", 0.8333, 1.0, 0.2377], ["N", 0.6667, 0.1667, 0.2377], ["N", 0.8333, 0.5, 0.2377], ["N", 0.0, 0.8333, 0.2377], ["N", 1.0, 0.3333, 0.2377], ["H", 0.3333, 1.0, 0.2597], ["H", 0.1667, 0.1667, 0.2597], ["H", 0.3333, 0.5, 0.2597], ["H", 0.5, 0.8333, 0.2597], ["H", 0.6667, 0.6667, 0.2597], ["H", 0.6667, 0.1667, 0.2597], ["H", 0.8333, 0.5, 0.2597], ["H", 0.0, 0.8333, 0.2597], ["H", 1.0, 0.3333, 0.2597], ["Y", 0.1469, 0.1389, 0.937], ["Y", 0.9753, 0.9556, 0.7828], ["O", 0.294, 0.2104, 0.6872], ["O", 0.8483, 0.1542, 0.6427], ["Y", 0.8138, 0.8037, 0.9335], ["O", 0.3323, 0.681, 0.6455], ["O", 0.2933, 0.1389, 0.746], ["O", 0.7648, 0.3719, 0.7322], ["Y", 0.2492, 0.2935, 0.8658], ["Y", 0.1751, 0.6971, 0.6773], ["Y", 0.7206, 0.0677, 0.921], ["O", 0.7266, 0.6644, 0.8526], ["Y", 0.3683, 0.3014, 0.7876], ["Nb", 0.6907, 0.9603, 0.7988], ["Nb", 0.6106, 0.6568, 0.7542], ["N", 0.1282, 0.345, 0.7665], ["N", 0.8768, 0.06, 0.811], ["O", 0.6449, 0.3608, 0.9597], ["Y", 0.8948, 0.2615, 0.74], ["O", 0.0959, 0.3627, 0.7035], ["O", 0.2385, 0.8841, 0.8448], ["O", 0.9113, 0.2645, 0.9081], ["N", 0.672, 0.0859, 0.7575], ["O", 0.7093, 0.604, 0.7785], ["Nb", 0.0104, 0.325, 0.6653], ["O", 0.2064, 0.8796, 0.9572], ["N", 0.7211, 0.3502, 0.8331], ["N", 0.7442, 0.8727, 0.7604], ["O", 0.0345, 0.9911, 0.6418], ["N", 0.5274, 0.0318, 0.9547], ["O", 0.3668, 0.6579, 0.8618], ["O", 0.0306, 0.5492, 0.9045], ["Y", 0.491, 0.6855, 0.6735], ["O", 0.6533, 0.8579, 0.6465], ["O", 0.9471, 0.8039, 0.8951], ["N", 0.8231, 0.2444, 0.6889], ["N", 0.4828, 0.4852, 0.6493], ["N", 0.7017, 0.8929, 0.8918], ["N", 0.6567, 0.8499, 0.9545], ["Nb", 0.5693, 0.9344, 0.7341], ["O", 0.5578, 0.0562, 0.7007], ["Y", 0.9059, 0.393, 0.8712], ["Nb", 0.2074, 0.9099, 0.7412], ["Nb", 0.6471, 0.5385, 0.884], ["N", 0.9274, 0.5725, 0.6949], ["N", 0.1108, 0.3765, 0.8373], ["O", 0.3384, 0.6814, 0.7039], ["Y", 0.2705, 0.5812, 0.75], ["N", 0.7176, 0.6895, 0.7202], ["O", 0.3779, 0.1278, 0.908], ["Y", 0.1123, 0.748, 0.8839], ["Y", 0.8156, 0.5849, 0.8207], ["N", 0.1955, 0.9076, 0.7001], ["O", 0.5751, 0.357, 0.6984], ["Nb", 0.1669, 0.0149, 0.6699], ["O", 0.1727, 0.8525, 0.6457], ["O", 0.1448, 0.1552, 0.8026], ["O", 0.8778, 0.2936, 0.7887], ["Nb", 0.8411, 0.9014, 0.7212], ["Y", 0.5326, 0.89, 0.8634], ["Nb", 0.1901, 0.0106, 0.8299], ["Y", 0.1663, 0.2197, 0.7242], ["O", 0.9738, 0.8473, 0.8225], ["N", 0.7235, 0.4217, 0.8931], ["O", 0.0221, 0.0157, 0.6964], ["N", 0.2446, 0.332, 0.9108], ["O", 0.9534, 0.0913, 0.7417], ["N", 0.0136, 0.479, 0.6482], ["O", 0.5519, 0.2704, 0.7791], ["Y", 0.8425, 0.4962, 0.9367], ["O", 0.0062, 0.6097, 0.8458], ["O", 0.9723, 0.975, 0.96], ["N", 0.6931, 0.9241, 0.7011], ["N", 0.2822, 0.6443, 0.7974], ["O", 0.1385, 0.2976, 0.643], ["O", 0.6558, 0.3488, 0.6471], ["Y", 0.5243, 0.1938, 0.7349], ["O", 0.4877, 0.7544, 0.7539], ["O", 0.1859, 0.94, 0.7886], ["O", 0.3921, 0.4507, 0.8209], ["O", 0.9402, 0.5865, 0.7853], ["Nb", 0.367, 0.9708, 0.9319], ["N", 0.6034, 0.5867, 0.9197], ["Y", 0.4714, 0.3395, 0.9302], ["O", 0.6167, 0.0979, 0.8844], ["Nb", 0.2995, 0.5511, 0.8287], ["O", 0.857, 0.6686, 0.9608], ["O", 0.3291, 0.2056, 0.963], ["O", 0.3462, 0.1493, 0.6414], ["Nb", 0.6826, 0.0506, 0.6705], ["O", 0.3644, 0.1776, 0.8316], ["Nb", 0.4696, 0.3219, 0.6637], ["Y", 0.1365, 0.7221, 0.8043], ["O", 0.0948, 0.2699, 0.9639], ["O", 0.3115, 0.6088, 0.9577], ["Nb", 0.7815, 0.4012, 0.6882], ["O", 0.9937, 0.8552, 0.7427], ["N", 0.3615, 0.8388, 0.9055], ["O", 0.6207, 0.817, 0.8249], ["O", 0.426, 0.4858, 0.7521], ["Nb", 0.0357, 0.2667, 0.8022], ["Y", 0.8818, 0.6133, 0.7431], ["Y", 0.48, 0.7151, 0.9262], ["O", 0.5477, 0.0315, 0.6439], ["Nb", 0.6842, 0.2369, 0.8011], ["O", 0.1075, 0.0609, 0.8607], ["Y", 0.1156, 0.4256, 0.9317], ["Y", 0.5374, 0.218, 0.8665], ["N", 0.6007, 0.057, 0.8184], ["Y", 0.8609, 0.8913, 0.8606], ["O", 0.4723, 0.3782, 0.8756], ["O", 0.9729, 0.4512, 0.963], ["O", 0.1456, 0.7177, 0.7485], ["O", 0.3992, 0.9561, 0.7442]]}, "definitions": "The barrier for holes is the channel's valence edge less the insulator's, and that for electrons is the insulator's conduction edge less the channel's. By our own rule, the glass's valence edge passes over one filled level for every 20 anions, which in oxides usually puts it 0.2 to 0.7 eV under the highest, and with nitrogen can put it further. Its conduction edge passes over up to as many empty levels that are spread over fewer than ten atoms.", "run_times": ["r²SCAN and HSE06 on the channel's crystal (4 atoms): 11 s on 16 vCPUs (Intel Xeon).", "melt, quench and vibrations of the glass with PET-MAD, 6 runs (106 atoms): 1,191 to 1,724 s each on 4 vCPUs (Intel Xeon).", "r²SCAN relaxation of the glass in the DFT code, 6 runs (106 atoms): 295 to 851 s each on 16 vCPUs (AMD EPYC, Intel Xeon).", "levels of the glass in the DFT code, once with HSE06 and twice with dielectric-dependent PBE0, 6 runs (106 atoms): 258 to 482 s each on 16 vCPUs (AMD EPYC, Intel Xeon).", "melt and quench of the insulator on the channel with PET-MAD, 10 runs (282 atoms): 883 to 2,421 s each on 16 vCPUs (AMD EPYC, Intel Xeon).", "r²SCAN relaxation of the stack in the DFT code, 10 runs (372 atoms): 315 to 1,817 s each on 16 vCPUs (AMD EPYC, Intel Xeon)."]}